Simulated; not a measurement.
{"formula": "Ca3IrO6", "space_group": "P2_1/c", "property": "Bader charges", "method": {"name": "r²SCAN, with Bader's analysis of the density", "program": "our DFT code", "known_error": "In our tests on over 100 crystals, our DFT code's and VASP's mean charges of an element differed by 0.01 e in the median, and by about 0.3 e at most, in perchlorates, where our DFT code's match a calculation with all the electrons."}, "notes": ["A Bader charge is not an oxidation state: in a salt it's usually smaller, and in an alloy it also counts how the atoms share the space.", "Our own script averages the atoms' charges, and gives any maximum of the density on a bond between two like atoms of a non-metal or metalloid to those atoms.", "The values leave out spin–orbit coupling.", "The remaining notes are on the crystal's structure and ground state.", "The magnetic orders were compared without spin–orbit coupling, which is strong on Ir, and can change which is lowest.", "r²SCAN can choose the wrong magnetic order, or give one to a crystal that really has none."], "caution": "The crystal's structure or ground state is in some doubt; see the notes after the results.", "structure": {"cell": {"a": 5.518, "b": 5.807, "c": 9.688, "beta": 124.67}, "sites": [["Ca", "2a", 0, 0, 0], ["Ca", "4e", 0.2636, 0.0617, 0.7456], ["Ir", "2d", 0.5, 0, 0.5], ["O", "4e", 0.1586, 0.0515, 0.2738], ["O", "4e", 0.2679, 0.6779, 0.0519], ["O", "4e", 0.4003, 0.2235, 0.0694]], "relaxed_in": "r²SCAN", "starting_structure": "a calculated one from the Open Quantum Materials Database"}, "values": {"mean_charges_e": {"Ca": 1.59, "Ir": 2.3, "O": -1.18}, "mean_basin_volumes_Å3": {"Ca": 11.6, "Ir": 10.4, "O": 13.7}}, "ground_state": {"method": "r²SCAN", "program": "our DFT code", "energy_above_hull_meV_per_atom": 0, "magnetic_order": "antiferromagnetic"}, "notes_on_the_results": {"notes": ["The remaining notes are on the crystal's structure and ground state.", "Without a U, the gap in r²SCAN of a compound with moments on an open d shell can be several times too narrow."]}, "run_times": {"this_property": ["Our DFT code, r²SCAN single point with Bader charges (40 atoms, 96 k-points, spin-polarised): 81 s on 16 vCPUs (AMD EPYC)."]}}